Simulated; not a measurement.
{"title": "On MnCl₂(10-14), one Mn atom takes 2 hfac in exchange for the surface's halide", "sort": "ligand exchange", "process": "A model of a step in thermal atomic layer etching. Materials and reagents are varied systematically, so this pair needn't be a known or workable etch.", "surface": "MnCl₂(10-14). The reacting atom is one of the top Mn atoms, chosen for its low coordination. It starts with 5 Cl as neighbours, of which no Cl is terminal.", "notation": "Each energy is that of its equation's right side less the left, so it's negative where energy is released. What isn't in square brackets is a gas. hfac is hexafluoroacetylacetonate.", "series": [{"series": "On chlorides, heavier halides and chlorinated surfaces, a metal atom takes 2 hfac in exchange for the surface's halide", "what_changes": "the surface", "here": "MnCl₂(10-14)"}, {"series": "On the (10-14) face of a dichloride of the CdCl₂ type, a metal atom takes 2 hfac in exchange for the surface's halide", "what_changes": "the compound", "here": "MnCl₂"}, {"series": "On MnCl₂(10-14), one Mn atom takes 2 of an anionic ligand in exchange for the surface's halide", "what_changes": "the ligand", "here": "hfac"}, {"series": "On MnCl₂(10-14), one Mn atom takes one hfac after another", "what_changes": "their number", "here": 2}, {"series": "On chlorides, heavier halides and chlorinated surfaces, a metal atom takes as many hfac as its valence", "what_changes": "the surface", "here": "MnCl₂(10-14)"}], "method": {"slab": "The slab was cut from the crystal, at r²SCAN+rVV10's lattice, as a stoichiometric and nonpolar one whose ending the learned potential PET-MAD chose. Both its sides were relaxed in r²SCAN+rVV10 before its lowest atoms were held. Its ions start in high spin, all parallel. The searches for lower electronic states keep that order, and no Hubbard U is used. For this record DFT relaxed all but the 18 held atoms of the slab's 72 (Mn₂₄Cl₄₈), in a periodic cell of 13.15 by 13.15 Å at 66° (1.58 nm²) that is 27.5 Å high.", "dft": "Plane-wave PAW DFT in our DFT code, with a cutoff of 570 eV (around which the plane waves fade out), the Γ point alone, Gaussian smearing of 0.02 eV and a dipole correction. Each gas is one molecule in a box, at the same cutoff. Structures were converged on r²SCAN+rVV10's own forces, to 0.03 eV/Å unless a doubt says otherwise, by our optimiser, in which a learned potential only chooses the next point. Each energy is then a single point with a search for lower electronic states, magnetic ones included. The values in HSE06-D3(BJ), rev-vdW-DF2, RPBE and ωB97M-V are such single points on r²SCAN+rVV10's structures, and not those methods' own minima or saddles. RPBE has no dispersion term, so can put a state that dispersion binds, as it does a large adsorbed molecule, far too high.", "search": "Each changed surface was searched with the potential PET-MAD-S 1.6, learned from r²SCAN without spin, with D3(BJ) added, in 144 to 480 relaxations from random starts, short hot dynamics, ligands placed anew and hops of anions. That potential was shown Mg in place of Mn. The lowest forms were then annealed and ranked again by a second learned potential, for further starts. Only forms in which every ligand is whole and bonded to the reacting atom, and no other metal atom has moved by over 1.6 Å, were counted. Those counts include a deeper search, from new starts and with more moves of anions, for the surface with 2 hfac on its Mn atom and 2 Cl fewer and the surface without its Mn atom and 2 Cl. The vacancy was also searched without the limit on moves, which gained 0.1 eV at most. Molecules' shapes and spins were searched with the learned potential OrbMol-v2. DFT relaxed the lowest one or few of each, and its own lowest is given. A lower form may exist.", "crystal": "The bulk crystal is MnCl₂ in the space group R-3m, relaxed in r²SCAN+rVV10, with a 7×7×7 mesh of k-points. It starts as a ferromagnet, and its largest moment in μB ends at 4.6 in HSE06-D3(BJ), 4.6 in RPBE, 4.5 in rev-vdW-DF2, 4.6 in r²SCAN+rVV10 and 4.6 in ωB97M-V."}, "known_errors": ["This sort missed our check against the temperatures at which chlorosilanes and TiCl₄ begin to etch fluoride powders, which tests only an order. Over 17 cases, the energy of an atom's whole removal from one flat face in r²SCAN+rVV10 put 28 of 38 like pairs (74%) in the measured order, where the mark was 75% and chance gives 50%. Those cases rest on seven slabs, and no other ligand or sort of surface was tested.", "A search with twice the effort and another seed led DFT to a form of one of the changed surfaces over 0.1 eV lower in 11 of 46 repeated cases (by up to 1.33 eV). Those repeats were made without any deeper search. On halides, slabs with 1.5 to 2.1 times the atoms changed 12 cases' energies by 0.076 eV on average (2.1% of their mean size), and by at most 0.22. VASP, on the same structures and where it found the same total moments, changed 26 cases' energies by 0.035 eV on average (1.3% of their mean size), and by at most 0.18. A finer k-mesh changed 24 cases' energies by 0.007 eV on average (0.2% of their mean size), and by at most 0.08.", "With two or more ligands on the atom, one search alone can miss a far lower form. ", "Molecules and crystals passed our check of the changes between like cases, against measured or tabulated enthalpies, which include the vibrations that these energies lack. r²SCAN+rVV10's mean errors, with their shares of the enthalpies' mean size, were 0.17 eV (5%) for 19 sublimations of halides, 0.10 eV (9%) for 13 gaseous dimers and adducts, 0.31 eV (33%) for 9 gas reactions that each exchange two to four F for Cl (half of it from InF₃ alone) and 0.33 eV (35%) for 4 reactions that form gaseous acetylacetonates. In the first two groups its values mostly lie above the enthalpies. On r²SCAN+rVV10's structures the four shares were 4, 8, 50 and 52% in HSE06-D3(BJ); 11, 10, 39 and 46% in rev-vdW-DF2; 43, 42, 41 and 53% in RPBE; 4, 5, 35 and 24% in ωB97M-V.", "Energies are electronic ones, extrapolated to no smearing, with no zero-point, thermal or entropy terms and no spin–orbit coupling. They hold for this slab and coverage, and the slab's size wasn't varied for this case.", "These are differences between minima. No barrier was calculated, nor any decomposition of the ligands, and each gas is the one written molecule, though some would condense or form larger ones."], "values": [{"quantity": "energy to take up the last ligand from its acid", "definition": "[the surface with 1 hfac on its Mn atom and 1 Cl fewer] + Hhfac → [the surface with 2 hfac on its Mn atom and 2 Cl fewer] + HCl", "eV": {"r²SCAN+rVV10": -0.08, "HSE06-D3(BJ)": 0.17, "rev-vdW-DF2": 0.05, "RPBE": 0.77, "ωB97M-V": -0.04}, "agreement": "The 4 methods with dispersion disagree on the sign, and span 0.25 eV. RPBE, without dispersion, has the opposite sign to r²SCAN+rVV10."}, {"quantity": "energy for the atom to leave with its ligands", "definition": "[the surface with 2 hfac on its Mn atom and 2 Cl fewer] → [the surface without its Mn atom and 2 Cl] + Mn(hfac)₂", "eV": {"r²SCAN+rVV10": 2.15, "HSE06-D3(BJ)": 2.01, "rev-vdW-DF2": 1.55, "RPBE": -0.65, "ωB97M-V": 2.33}, "agreement": "The 4 methods with dispersion agree on the sign, and span 0.78 eV, or 36% of r²SCAN+rVV10's value. RPBE, without dispersion, has the opposite sign to r²SCAN+rVV10."}, {"quantity": "energy for the atom to leave as its plain halide", "definition": "[the starting surface] → [the surface without its Mn atom and 2 Cl] + MnCl₂", "eV": {"r²SCAN+rVV10": 2.81, "HSE06-D3(BJ)": 3.01, "rev-vdW-DF2": 2.31, "RPBE": 1.07, "ωB97M-V": 3.09}, "agreement": "The 4 methods with dispersion agree on the sign, and span 0.78 eV, or 28% of r²SCAN+rVV10's value. RPBE, without dispersion, has the same sign as r²SCAN+rVV10."}, {"quantity": "energy of the whole removal from this site", "definition": "[the starting surface] + 2 Hhfac → [the surface without its Mn atom and 2 Cl] + Mn(hfac)₂ + 2 HCl", "eV": {"r²SCAN+rVV10": 2.35, "HSE06-D3(BJ)": 2.63, "rev-vdW-DF2": 1.98, "RPBE": 1.03, "ωB97M-V": 2.54}, "agreement": "The 4 methods with dispersion agree on the sign, and span 0.65 eV, or 28% of r²SCAN+rVV10's value. RPBE, without dispersion, has the same sign as r²SCAN+rVV10."}, {"quantity": "energy of the whole removal from the bulk crystal", "definition": "[one Mn atom's share of the bulk crystal] + 2 Hhfac → Mn(hfac)₂ + 2 HCl", "eV": {"r²SCAN+rVV10": 1.83, "HSE06-D3(BJ)": 2.03, "rev-vdW-DF2": 1.57, "RPBE": 0.82, "ωB97M-V": 1.92}, "agreement": "The 4 methods with dispersion agree on the sign, and span 0.46 eV, or 25% of r²SCAN+rVV10's value. RPBE, without dispersion, has the same sign as r²SCAN+rVV10."}], "states": {"about": "All of these are r²SCAN+rVV10's, unless a key names another method. An atom's number is its place in the cell, and a bonded neighbour is any atom within about 1.3 times the sum of the covalent radii. Atoms' moments are Hirshfeld's. A slab's gap and edges are those of the whole thin slab at its k-points, surface states and underside included, so they aren't the material's own. Where a molecule has no bound empty level, its LUMO is a state of its box. The dipole is the whole cell's, and is positive where its positive end is on top. Numbers differ from state to state. Positions are those of the reacting atom, its ligands and their bonded neighbours, or of the atoms around a vacancy, with the vacuum along +z.", "each": [{"state": "the starting surface", "formula": "Mn₂₄Cl₄₈", "bonded_neighbours_Å": {"Mn10": "Cl62 2.41, Cl61 2.41, Cl28 2.46, Cl59 2.59, Cl60 2.59"}, "bonds_that_tie_it_to_the_surface_Å": {"Mn10": [2.41, 2.41, 2.46, 2.59, 2.59]}, "bader_charges_e": {"Mn10": 1.41}, "moments_muB": {"cell": 120.0, "Mn10": 4.63, "sizes on the other Mn": "4.61 to 4.63"}, "gap_eV": {"r²SCAN+rVV10": 2.5, "HSE06-D3(BJ)": 4.2}, "band_edges_from_the_vacuum_eV": {"r²SCAN+rVV10": {"highest_filled": -6.2, "lowest_empty": -3.71}, "HSE06-D3(BJ)": {"highest_filled": -7.09, "lowest_empty": -2.89}}, "dipole_e_Å": 0.0, "positions_Å": "Mn10 12.88 0.41 13.81; Cl28 13.06 0.14 11.37; Cl59 15.41 -0.12 13.95; Cl60 12.34 -2.12 13.95; Cl61 13.61 2.65 14.31; Cl62 10.54 0.65 14.31"}, {"state": "the surface with 1 hfac on its Mn atom and 1 Cl fewer", "formula": "Mn₂₄C₅HO₂Cl₄₇F₆", "other_starts_relaxed_by_dft_lie_higher_by_eV": [0.0, 0.02, 0.16, 0.16], "bonded_neighbours_Å": {"Mn10": "O84 2.06, Cl61 2.47, Cl28 2.56, Cl59 2.57, Cl60 2.58"}, "bonds_that_tie_it_to_the_surface_Å": {"Mn10": [2.47, 2.56, 2.57, 2.58]}, "ligands'_bonds_to_metal_atoms_Å": ["hfac: O72–Mn10 2.32, O72–Mn15 2.20, O84–Mn10 2.06"], "rise_from_its_starting_place_Å": 0.38, "bader_charges_e": {"Mn10": 1.49, "O72": -1.27, "O84": -1.21, "sum over the ligands": -0.84}, "moments_muB": {"cell": 120.0, "Mn10": 4.59, "sizes on the other Mn": "4.60 to 4.64"}, "gap_eV": {"r²SCAN+rVV10": 2.01, "HSE06-D3(BJ)": 3.28}, "dipole_e_Å": -0.01}, {"state": "the surface with 2 hfac on its Mn atom and 2 Cl fewer", "formula": "Mn₂₄C₁₀H₂O₄Cl₄₆F₁₂", "other_starts_relaxed_by_dft_lie_higher_by_eV": [0.0, 0.16, 0.16, 0.2], "bonded_neighbours_Å": {"Mn10": "O85 2.05, O71 2.09, O83 2.30, Cl59 2.52, Cl60 2.54, Cl28 2.58"}, "bonds_that_tie_it_to_the_surface_Å": {"Mn10": [2.52, 2.54, 2.58]}, "ligands'_bonds_to_metal_atoms_Å": ["hfac: O71–Mn10 2.09, O83–Mn10 2.30, O83–Mn22 2.15", "hfac: O85–Mn10 2.05, O97–Mn15 2.01"], "rise_from_its_starting_place_Å": 0.41, "bader_charges_e": {"Mn10": 1.54, "O71": -1.21, "O83": -1.26, "O85": -1.25, "O97": -1.25, "sum over the ligands": -1.67}, "moments_muB": {"cell": 120.0, "Mn10": 4.56, "sizes on the other Mn": "4.60 to 4.63"}, "gap_eV": {"r²SCAN+rVV10": 2.06, "HSE06-D3(BJ)": 3.33}, "band_edges_from_the_vacuum_eV": {"r²SCAN+rVV10": {"highest_filled": -6.24, "lowest_empty": -4.18}, "HSE06-D3(BJ)": {"highest_filled": -7.14, "lowest_empty": -3.81}}, "dipole_e_Å": -0.04, "positions_Å": "Mn10 13.19 0.10 14.21; Mn15 9.87 -2.00 14.19; Mn22 16.04 2.32 13.93; Cl28 13.10 0.16 11.63; Cl59 15.67 -0.21 13.98; Cl60 12.44 -2.31 13.92; O71 11.37 1.10 14.46; C72 11.20 1.85 15.45; C73 9.85 1.77 16.19; F74 8.92 1.17 15.46; F75 10.03 1.07 17.33; F76 9.41 2.99 16.56; C77 12.16 2.69 16.05; C78 13.48 2.77 15.67; C79 14.41 3.59 16.57; F80 14.04 3.56 17.85; F81 14.44 4.87 16.18; F82 15.67 3.09 16.49; O83 14.02 2.20 14.66; H84 11.86 3.24 16.94; O85 13.19 -0.23 16.23; C86 13.10 -0.83 17.32; C87 14.35 -0.67 18.20; F88 14.22 -1.20 19.42; F89 14.64 0.64 18.35; F90 15.40 -1.25 17.61; C91 12.03 -1.58 17.82; C92 10.83 -1.80 17.14; C93 9.72 -2.59 17.85; F94 10.14 -3.22 18.96; F95 9.21 -3.52 17.03; F96 8.73 -1.76 18.20; O97 10.52 -1.38 15.99; H98 12.13 -2.00 18.81"}, {"state": "Hhfac", "formula": "C₅H₂O₂F₆", "bonded_neighbours_Å": {"H1": "O14 1.01"}, "bader_charges_e": {"H1": 0.65, "O14": -1.16}}, {"state": "HCl", "formula": "HCl", "bonded_neighbours_Å": {"H1": "Cl2 1.28"}, "bader_charges_e": {"H1": 0.29, "Cl2": -0.29}}, {"state": "the surface without its Mn atom and 2 Cl", "formula": "Mn₂₃Cl₄₆", "bonded_neighbours_Å": {"Cl27": "Mn22 2.41, Mn23 2.41", "Cl58": "Mn21 2.30, Mn22 2.53", "Cl59": "Mn14 2.30, Mn23 2.53", "Mn22": "Cl27 2.41, Cl58 2.53, Cl52 2.53, Cl57 2.61, Cl48 2.61, Cl46 2.66", "Mn23": "Cl27 2.41, Cl59 2.53, Cl52 2.53, Cl44 2.61, Cl55 2.61, Cl50 2.66", "Mn21": "Cl58 2.30, Cl63 2.35, Cl57 2.43, Cl56 2.44", "Mn14": "Cl59 2.30, Cl60 2.35, Cl44 2.43, Cl45 2.44"}, "moments_muB": {"cell": 115.0, "sizes on the other Mn": "4.60 to 4.63"}, "gap_eV": {"r²SCAN+rVV10": 2.47, "HSE06-D3(BJ)": 4.17}, "dipole_e_Å": 0.17, "positions_Å": "Mn14 9.83 -2.12 13.86; Mn21 16.43 2.19 13.86; Mn22 15.44 -0.28 11.58; Mn23 12.49 -2.21 11.58; Cl27 13.07 0.13 11.41; Cl58 15.49 0.10 14.08; Cl59 12.12 -2.10 14.08"}, {"state": "Mn(hfac)₂", "formula": "MnC₁₀H₂O₄F₁₂", "bonded_neighbours_Å": {"Mn1": "O2 2.02, O28 2.02, O16 2.02, O14 2.02"}, "bader_charges_e": {"Mn1": 1.56, "O2": -1.22, "O14": -1.22, "O16": -1.22, "O28": -1.22}, "moments_muB": {"molecule": 5.0, "Mn1": 4.57}, "homo_lumo_gap_eV": {"r²SCAN+rVV10": 1.91, "HSE06-D3(BJ)": 3.39}, "positions_Å": "Mn1 8.69 11.34 9.24; O2 7.83 13.11 8.84; C3 8.39 14.24 8.83; C4 7.43 15.40 8.50; F5 6.45 15.44 9.41; F6 6.88 15.20 7.30; F7 8.04 16.59 8.48; C8 9.74 14.52 9.06; C9 10.66 13.53 9.37; C10 12.13 13.93 9.61; F11 12.33 15.25 9.51; F12 12.92 13.32 8.72; F13 12.51 13.54 10.83; O14 10.46 12.29 9.47; H15 10.07 15.55 9.01; O16 7.99 10.17 10.73; C17 7.66 8.96 10.65; C18 7.17 8.37 11.98; F19 6.09 9.04 12.40; F20 8.12 8.47 12.91; F21 6.83 7.08 11.88; C22 7.70 8.14 9.52; C23 8.14 8.61 8.28; C24 8.15 7.64 7.08; F25 7.38 8.12 6.10; F26 7.71 6.42 7.40; F27 9.40 7.52 6.61; O28 8.54 9.77 7.98; H29 7.39 7.11 9.61"}, {"state": "MnCl₂", "formula": "MnCl₂", "bonded_neighbours_Å": {"Mn1": "Cl2 2.16, Cl3 2.16"}, "bader_charges_e": {"Mn1": 1.31, "Cl3": -0.66}, "moments_muB": {"molecule": 5.0, "Mn1": 4.75, "Cl2": 0.13, "Cl3": 0.13}}]}, "run_times": ["r²SCAN+rVV10 relaxation in our DFT code, with the learned potential PET-MAD choosing the steps, 13 runs (69 to 98 atoms): 179 to 1,535 s each on 16 vCPUs (AMD EPYC, Intel Xeon).", "r²SCAN+rVV10 single point in our DFT code, with a search for lower electronic states, 13 runs (69 to 98 atoms): 123 to 544 s each on 16 vCPUs (AMD EPYC, AMD EPYC 9755, Intel Xeon, Intel Xeon 6975P-C).", "search for low forms with the learned potential PET-MAD and D3(BJ), 7 runs (69 to 98 atoms): 584 to 2,491 s each on 16 vCPUs (AMD EPYC, Intel Xeon).", "search for low forms with the learned potential PET-MAD and D3(BJ) (72 atoms): 858 s on 32 vCPUs (AMD EPYC).", "rev-vdW-DF2 single point in our DFT code, with a search for lower electronic states, 5 runs (69 to 98 atoms): 45 to 176 s each on 16 vCPUs (AMD EPYC, Intel Xeon).", "RPBE single point in our DFT code, with a search for lower electronic states, 5 runs (69 to 98 atoms): 33 to 115 s each on 16 vCPUs (AMD EPYC).", "HSE06-D3(BJ) single point in our DFT code, with a search for lower electronic states, 3 runs (69 to 72 atoms): 20 to 24 s each on one H200.", "ωB97M-V single point in our DFT code, with a search for lower electronic states, 2 runs (69 to 72 atoms): 53 to 66 s each on one H200.", "anneals by molecular dynamics, and relaxations with a learned potential, and not DFT, 4 runs (69 to 98 atoms): 101 to 159 s each on one shared H100.", "HSE06-D3(BJ) single point in our DFT code, with a search for lower electronic states, 2 runs (85 to 98 atoms): 605 to 817 s each on 16 vCPUs (AMD EPYC, Intel Xeon 6975P-C).", "a run of our DFT code that needed more memory, 3 runs (29 to 98 atoms): 272 to 2,136 s each on 16 vCPUs (AMD EPYC, AMD EPYC 9R45, Intel Xeon).", "ωB97M-V single point in our DFT code, with a search for lower electronic states, 3 runs (69 to 98 atoms): 56 to 90 s each on one H100.", "search for a molecule's low forms with the learned potential OrbMol-v2, 4 runs (2 to 29 atoms): 9 to 307 s each on 8 vCPUs (AMD EPYC, Intel Xeon).", "r²SCAN+rVV10 relaxation of a molecule in our DFT code, with the learned potential OrbMol-v2 choosing the steps, 4 runs (2 to 29 atoms): 13 to 221 s each on 16 vCPUs (AMD EPYC).", "r²SCAN+rVV10 single point of a molecule in our DFT code, with a search for lower electronic states, 2 runs (15 to 29 atoms): 29 to 306 s each on 16 vCPUs (AMD EPYC, Intel Xeon).", "rev-vdW-DF2 single point of a molecule in our DFT code, with a search for lower electronic states, 2 runs (15 to 29 atoms): 20 to 107 s each on 16 vCPUs (AMD EPYC).", "RPBE single point of a molecule in our DFT code, with a search for lower electronic states, 2 runs (15 to 29 atoms): 13 to 66 s each on 16 vCPUs (AMD EPYC).", "HSE06-D3(BJ) single point of a molecule in our DFT code, with a search for lower electronic states, 2 runs (3 to 15 atoms): 15 to 19 s each on one H200.", "ωB97M-V single point of a molecule in our DFT code, with a search for lower electronic states, 2 runs (3 to 15 atoms): 22 to 23 s each on one H200.", "r²SCAN+rVV10 single point of a molecule in our DFT code, with a search for lower electronic states, 2 runs (2 to 3 atoms): 37 to 61 s each on 8 vCPUs (AMD EPYC).", "rev-vdW-DF2 single point of a molecule in our DFT code, with a search for lower electronic states, 2 runs (2 to 3 atoms): 21 to 35 s each on 8 vCPUs (AMD EPYC).", "RPBE single point of a molecule in our DFT code, with a search for lower electronic states, 2 runs (2 to 3 atoms): 9 to 20 s each on 8 vCPUs (AMD EPYC).", "HSE06-D3(BJ) single point of a molecule in our DFT code, with a search for lower electronic states (2 atoms): 17 s on 8 vCPUs (AMD EPYC).", "ωB97M-V single point of a molecule in our DFT code, with a search for lower electronic states (2 atoms): 60 s on 8 vCPUs (AMD EPYC).", "HSE06-D3(BJ) single point of a molecule in our DFT code, with a search for lower electronic states (29 atoms): 636 s on 16 vCPUs (Intel Xeon).", "ωB97M-V single point of a molecule in our DFT code, with a search for lower electronic states (29 atoms): 44 s on one H100.", "r²SCAN+rVV10 single point of the bulk crystal in our DFT code, with a search for lower electronic states (3 atoms): 7 s on 16 vCPUs (AMD EPYC).", "rev-vdW-DF2 single point of the bulk crystal in our DFT code, with a search for lower electronic states (3 atoms): 6 s on 16 vCPUs (AMD EPYC).", "RPBE single point of the bulk crystal in our DFT code, with a search for lower electronic states (3 atoms): 6 s on 16 vCPUs (AMD EPYC).", "HSE06-D3(BJ) single point of the bulk crystal in our DFT code, with a search for lower electronic states (3 atoms): 14 s on one H100.", "ωB97M-V single point of the bulk crystal in our DFT code, with a search for lower electronic states (3 atoms): 23 s on one H200."]}